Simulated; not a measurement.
{"formula": "Ag3AuSeS", "space_group": "I2_13", "property": "point defect", "of": {"defect": "Au on Ag's site", "site": ["Ag", "12b", 0.8633, 0, 0.25]}, "method": {"name": "r²SCAN supercell at one k-point, searched from several starting structures in PBEsol, corrected for its size, and set against HSE06's band edges", "program": "VASP 6.6.1, with our DFT code for the band edges and the permittivity, and pydefect 0.10.1 for the correction"}, "notes": ["Where Au has a partly filled d or f shell, its levels are less sure, since r²SCAN misplaces such a shell.", "An electron that might trap itself beside it wasn't sought. Only the nearest neighbours are listed, so longer bonds may be left out.", "The remaining notes are on the crystal's structure and ground state.", "r²SCAN puts Cu's and Ag's filled d levels too high, so such a compound's gap is typically 0.6 to 1.1 eV too narrow, and can close."], "caution": "Some of these results are doubtful; see the notes after them.", "values": {"host_band_gap_eV": 1.0, "stable_charges": [0], "transition_levels": [], "formation_energy_with_fermi_level_at_valence_band_top_eV": {"0": 0.44}, "formation_energy_with_fermi_level_in_mid_gap_eV": 0.44, "growth_for_these_energies": {"favours_the_defect": "most", "chemical_potentials_from_elements_at_0_K_eV": {"Au": -0.11, "Ag": -0.04}, "in_equilibrium_with": ["solid Ag₂S from the Materials Project", "solid AgAuS from our own calculations"]}}, "structure": {"cell": {"a": 9.905}, "sites": [["Ag", "12b", 0.3694, 0, 0.25], ["Ag", "12b", 0.8633, 0, 0.25], ["Au", "8a", 0.1245, 0.1245, 0.1245], ["Se", "8a", 0.4808, 0.4808, 0.4808], ["S", "8a", 0.2622, 0.2622, 0.2622]], "relaxed_in": "r²SCAN", "starting_structure": "a calculated one from the Materials Project"}, "ground_state": {"method": "r²SCAN", "program": "our DFT code", "energy_above_hull_meV_per_atom": 5, "magnetic_order": "none"}, "notes_on_the_results": {"notes": ["Charges from +2 to −2 were calculated, in a supercell of 48 atoms whose images lie 9.9 Å apart. There, at one mean-value k-point, away from Γ, VASP relaxed 16 defect structures with PBEsol, and then, with r²SCAN, the best at each charge that the defect held. A relaxation stops, often at its first step in the second functional, once it is predicted to gain under 4 meV more in the first or 8 meV in the second, and that gain is counted. One that runs out of steps may have up to 50 meV left. The size correction (after Kumagai and Oba) uses a static permittivity of 21, from our DFT code's perturbation theory with r²SCAN. That functional gives this crystal a direct gap of only 0.49 eV, so the permittivity is a rough one, from a coarse k-mesh that avoids the points of high symmetry. Of two sites it is on the one that is lowest at a charge of 0, by 0.19 eV in PBEsol. Its other charges were started only there, and on another site its levels may differ.", "Aligned by the mean electrostatic potential, HSE06's valence-band top lies 0.42 eV below r²SCAN's, and its conduction-band bottom 0.12 eV above r²SCAN's, whose gap is 0.46 eV with the supercell's settings. These values leave out spin–orbit coupling, which widens the ground state's gap by 0.02 eV. Unless it is said below, a deep level stays put while those edges move, so its depth changes by that edge's shift.", "The defect is neutral at every Fermi level, with no level in the gap.", "At a charge of 0, it has 2 S at 2.33 Å and 2 Ag at 2.81 to 2.88 Å, where Ag had 2 S at 2.67 Å, 2 Se at 2.92 Å, 4 Ag at 3.01 to 3.06 Å and 2 Au at 3.12 Å (of which 2 Ag are now 3.65 Å away, 2 Au are now 4.05 Å away and 2 Se are now 3.47 Å away), and lies 1.0 Å off the site.", "These energies put the crystal 5 meV per atom above its competing phases of other formulas, which is within the functional's error, so it is taken as level with them, which narrows the chemical potentials' range or fixes them."], "on_the_method": {"known_error": "This sort of defect wasn't checked systematically, but donors' levels deeper than 0.1 eV were 0.4 eV from measured ones on average, and anion vacancies' 0.6 eV; formation energies were 0.5 eV off for Schottky and Frenkel pairs, nearly all in halides, and a like calculation of neutral oxygen vacancies was 0.8 eV off."}}, "run_times": {"this_property": ["Our DFT code, HSE06 single point with band energies (24 atoms, 32 k-points, bands at 1 k-point): 2.5 min on 32 vCPUs (Intel Xeon).", "Our DFT code, r²SCAN single point with band energies (24 atoms, 32 k-points, bands at 4 k-points): 40 s on 4 vCPUs (Intel Xeon).", "Our DFT code, r²SCAN DFPT permittivity and Born charges with their ground state (24 atoms, 3×3×3 k-mesh): 20 min on 16 vCPUs (Intel Xeon).", "Our DFT code, r²SCAN DFPT Γ-point phonons with their ground state (24 atoms, 3×3×3 k-mesh): 68 min on 16 vCPUs (AMD EPYC).", "pydefect, finite-size charge corrections, 12 runs: 2 to 3 s each on 4 vCPUs (AMD EPYC), summing to 25 s.", "Its runs, timed or not, include those on the perfect crystal, and any on an element, but not those behind its hull of competing phases."]}}